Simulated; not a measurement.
{"molecule": "AsO2(OH)", "what": "The cross section and rate for the ionisation of hydroxodioxoarsenic by electrons, with its polarisability, in the gas", "formula": "HAsO3", "ligands": {"OH": "hydroxo"}, "about": "Each species is calculated as one molecule in vacuum, in its lowest form found. Molecules are chosen to fill series, and some have never been made.", "series": ["The ions of MO2(OH), in the gas", "The ions of AsO2X, in the gas", "The ions of AsOₙ(OH), in the gas"], "method": {"structure": "The lowest form found of the neutral, a singlet, from starts that the learned potential OrbMol-v2 proposed. It was relaxed in ωB97X-D3(BJ), in PySCF.", "cross_section": "The binary-encounter-Bethe (BEB) model of Kim and Rudd (Phys. Rev. A 50, 3954), a formula with no fitted constant, on the binding and kinetic energies of Hartree–Fock orbitals from PySCF 2.15.1. Those are in def2-TZVP. The level with the largest share (76%) of the orbital that ωB97X-D3(BJ)'s ion lacks is moved to ωB97M-V's vertical ionisation energy, as is any that lies above that, and the others keep Hartree–Fock's energies, which are often too deep. The rates depend strongly on those levels, so they're rougher than the peak. It's the total over all the ions that a collision gives, but leaves out excitation followed by autoionisation. Orbitals of like energies are listed together. Atoms beyond Ne have that basis uncontracted, and SBKJC core potentials, after Huo and Kim (Chem. Phys. Lett. 319, 576). Ionisation from those cores is left out.", "on_G₀W₀'s_levels": "The same sum, on ωB97X-D3(BJ)'s orbitals in that basis, with their binding energies from PySCF's G₀W₀ (density-fitted, by analytic continuation), and with no level moved. Each estimates a band of the photoelectron spectrum, without spin–orbit coupling, though beyond about 20 eV a real band often breaks up into satellites. Levels that DFT puts deeper than 40 eV only keep DFT's energies, and are marked so. A level's make-up is Löwdin's, in the free atoms' orbitals.", "dipole_and_polarisability": "ωB97M-V without its VV10 term, in PySCF, with all electrons in x2c-TZVPPall and diffuse functions. The polarisability is the electronic part alone, from the dipole in small static fields."}, "checks_against_measurements": ["On 13 measured peak cross sections of main-group molecules (etchants, CO2 and halides of Si, Ga, Ge and Sn), BEB on Hartree–Fock's levels is off by a mean of 1.54 Å² (20.6%), and it misses the limits that were set beforehand (20% in values, 50% in their differences, and 85% of those with the right sign). Its mean signed error is -9.8%, and its largest is 3.71 Å². Its differences between related molecules are 38% off, and 10 of the 11 that are clearly not zero have the right sign. On those 13, BEB on G₀W₀'s levels is off by 22.7%, and misses the limits too. On 7 more (alcohols, oxides of nitrogen and C2H2), which are too few to judge, the two are off by 12.5% and 20.6%, or 16.1% and 19.5% with a rough value for SiMe4.", "The rates, and the cross sections away from the peak, aren't checked.", "On 240 measured photoelectron bands up to 20 eV, of 50 small closed-shell molecules with no metal (matched in order), G₀W₀ is off by a mean of 0.24 eV (1.6%) and at most 1.0 eV, which passes the limit of 3% that was set beforehand. On 58 measured first bands of closed shells, many with heavy atoms, G₀W₀ is off by a mean of 0.15 eV (1.3%) and at most 0.5 eV, which passes the limit of 3% that was set beforehand. Radicals' aren't checked.", "On 16 measured polarisabilities (of hydrides, halides, three metallocenes and OsO4), ωB97M-V is off by a mean of 0.31 Å³ (3.6%), which passes the limit of 6% that was set beforehand, as do its trends. It had no case like this one, so this counts as unchecked."], "vertical_ionisation_energy_eV": {"ωB97M-V": 12.09, "PBE0-D3(BJ)": 11.89, "r²SCAN-D4": 11.69, "B2GP-PLYP-D3(BJ)": 12.2, "CCSD(T)": 12.16}, "Hartree–Fock_orbitals_[binding_eV,kinetic_eV,electrons]": [[13.5, 57.3, 2], [13.9, 61.9, 2, "moved to the ionisation energy"], [14.3, 60.8, 2], [14.9, 54.2, 2], [15.7, 58.2, 2], [17.3, 51.3, 4], [19.5, 54.7, 2], [22.6, 46.3, 2], [35.6, 74.1, 2], [36.5, 68.7, 2], [39.1, 66.7, 2], [561.0, 794.6, 6]], "BEB_cross_section_Å²": {"15 eV": 0.258, "20 eV": 1.41, "30 eV": 3.61, "50 eV": 5.83, "70 eV": 6.64, "100 eV": 6.87, "200 eV": 5.93, "500 eV": 3.72, "1000 eV": 2.31}, "its_peak": {"eV": 96, "Å²": 6.87}, "BEB_rate_coefficient_for_Maxwellian_electrons_m³_per_s": {"kT = 2 eV": {"value": 4.2e-17, "with_the_methods'_highest_and_lowest_ionisation_energies": [4e-17, 4.7e-17]}, "kT = 3 eV": {"value": 5.3e-16, "with_the_methods'_highest_and_lowest_ionisation_energies": [5.2e-16, 5.7e-16]}, "kT = 5 eV": {"value": 5e-15, "with_the_methods'_highest_and_lowest_ionisation_energies": [5e-15, 5.2e-15]}, "kT = 10 eV": {"value": 3.4e-14, "with_the_methods'_highest_and_lowest_ionisation_energies": [3.4e-14, 3.5e-14]}}, "on_G₀W₀'s_levels": {"G₀W₀_levels_[binding_eV,kinetic_eV,electrons,make-up]": [[12.3, 61.7, 4, "98% O 2p"], [12.8, 61.3, 2, "95% O 2p"], [13.4, 58.3, 2, "92% O 2p"], [14.5, 61.4, 2, "84% O 2p"], [15.4, 44.7, 2, "70% O 2p, 28% As 4p"], [15.8, 54.9, 2, "77% O 2p"], [17.6, 56.5, 2, "65% O 2p"], [20.8, 48.6, 2, "56% O 2p"], [30.1, 75.0, 2, "75% O 2s, 22% As 4p"], [31.1, 68.5, 2, "72% O 2s"], [33.7, 64.9, 2, "67% O 2s"], [524.3, 793.9, 6, "100% O 1s", "DFT's"]], "BEB_cross_section_Å²": {"15 eV": 0.501, "20 eV": 2.02, "30 eV": 4.48, "50 eV": 6.92, "70 eV": 7.73, "100 eV": 7.89, "200 eV": 6.72, "500 eV": 4.17, "1000 eV": 2.58}, "its_peak": {"eV": 91, "Å²": 7.91}, "BEB_rate_coefficient_for_Maxwellian_electrons_m³_per_s": {"kT = 2 eV": 6.8e-17, "kT = 3 eV": 8.1e-16, "kT = 5 eV": 6.9e-15, "kT = 10 eV": 4.4e-14}, "agreement": "Its first level, at 12.24 eV, is 1% above ωB97M-V's vertical ionisation energy. Its peak is 15% above that on Hartree–Fock's levels, and its rate at kT = 3 eV is 51% above theirs."}, "in_ωB97M-V": {"dipole_moment_D": 2.78, "mean_polarisability_Å³": 5.68}, "atoms_in_ωB97X-D3(BJ)_Å": "As 0.000 0.000 0.000; O 0.215 0.304 -1.551; O 0.086 0.836 1.363; O -0.433 -1.649 0.279; H -0.553 -1.791 1.229", "run_times": ["ωB97X-D3(BJ) relaxations of a neutral species, with its vibrations, and its single points in four functionals and with spin–orbit coupling, and its ions at that structure, its Hartree–Fock orbitals and its dipole in small fields, in PySCF (5 atoms): 349 s on 4 vCPUs (AMD EPYC).", "ωB97X-D3(BJ) single points of a neutral and its cation, with the neutral's Hartree–Fock orbitals and G0W0 levels, in PySCF (5 atoms): 42 s on 4 vCPUs (AMD EPYC)."]}